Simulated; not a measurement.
{"material": "amorphous As₅Se₅₀Te₄₅", "nominal_atomic_percent": {"As": 5.0, "Se": 50.0, "Te": 45.0}, "how_its_cells_were_made": "A learned potential (a NEP) cooled 6 melts of about 100 atoms (starting temperature 1200 K) at 0.7 K/ps, under 0.3 GPa, and another, PET-MAD, annealed them. VASP, in r²SCAN+rVV10 without spin, then relaxed each glass's atoms and volume at 0 K. The melts were cooled under a load, which was chosen to bring six trial glasses near their measured densities. So fast a quench leaves more disorder than a real glass has, and the composition may really crystallise or unmix.", "cell": "Number 5 of 5. One cell's values scatter about the glass's.", "atoms_in_the_cell": {"As": 6, "Se": 50, "Te": 45}, "structure": {"method": "A learned potential's quench, last relaxed in r²SCAN+rVV10 by our DFT code.", "cubic_cell_side_angstrom": 14.864, "positions_angstrom": {"As": [[4.31, 3.19, 5.08], [3.26, 10.97, 11.86], [9.74, 14.74, 13.43], [7.07, 1.23, 5.67], [12.03, 2.34, 12.69], [12.73, 4.76, 10.04]], "Se": [[1.32, 13.74, 10.18], [5.05, 1.24, 11.65], [2.86, 9.09, 10.4], [10.66, 6.83, 3.87], [0.21, 10.6, 13.59], [6.85, 0.05, 0.45], [3.37, 2.53, 10.57], [10.72, 6.15, 0.66], [10.02, 1.98, 7.04], [8.58, 12.36, 3.07], [2.4, 4.3, 4.23], [9.4, 2.49, 1.11], [13.2, 6.41, 6.64], [1.66, 7.09, 5.22], [9.84, 11.44, 4.9], [5.85, 14.32, 6.76], [11.75, 11.36, 11.76], [13.72, 2.65, 7.3], [1.24, 6.63, 1.29], [0.7, 6.4, 9.71], [6.72, 10.56, 6.13], [13.42, 1.41, 14.48], [11.9, 5.86, 12.05], [4.9, 9.97, 13.36], [7.89, 9.15, 7.6], [10.66, 3.49, 9.66], [5.13, 8.58, 9.92], [6.85, 6.64, 12.45], [11.46, 8.33, 9.48], [13.75, 2.77, 11.03], [3.8, 5.98, 7.51], [11.71, 8.84, 2.52], [0.4, 10.02, 2.73], [3.55, 2.39, 7.22], [11.29, 0.28, 11.64], [9.29, 0.38, 5.37], [3.69, 12.26, 3.43], [10.81, 12.95, 14.68], [1.02, 9.03, 6.38], [7.3, 6.05, 5.92], [8.55, 9.96, 12.8], [5.62, 6.86, 4.47], [4.91, 12.07, 10.46], [5.74, 2.2, 14.7], [8.23, 13.66, 11.91], [0.42, 0.43, 8.65], [2.74, 7.06, 12.9], [6.43, 0.43, 3.5], [5.83, 3.47, 1.77], [3.25, 8.68, 14.49]], "Te": [[14.7, 6.57, 3.39], [2.96, 9.9, 2.81], [8.84, 7.86, 11.22], [5.15, 6.06, 9.72], [7.02, 2.99, 10.69], [8.71, 5.07, 9.22], [14.57, 11.82, 0.97], [11.71, 10.08, 7.64], [12.7, 4.54, 1.0], [1.93, 4.37, 8.1], [13.94, 6.18, 13.59], [1.72, 14.75, 6.46], [13.75, 14.37, 3.34], [8.46, 4.87, 1.33], [8.38, 10.78, 9.56], [3.25, 4.76, 1.62], [7.09, 14.59, 8.95], [2.71, 0.68, 0.77], [6.7, 7.78, 0.71], [0.04, 12.83, 5.44], [12.11, 0.67, 7.66], [4.25, 10.06, 6.6], [13.77, 3.49, 4.91], [4.05, 4.93, 13.6], [13.09, 9.3, 12.68], [14.16, 14.0, 13.57], [8.07, 4.42, 12.88], [3.91, 0.83, 3.81], [10.2, 14.02, 2.07], [3.34, 12.86, 0.93], [10.83, 7.42, 6.37], [0.5, 11.43, 9.31], [12.68, 12.2, 9.54], [6.52, 8.91, 3.25], [9.11, 9.1, 0.23], [14.31, 8.09, 8.38], [9.02, 4.54, 4.57], [11.24, 2.78, 2.99], [1.93, 3.62, 12.38], [0.47, 1.74, 3.26], [12.12, 10.8, 4.01], [3.64, 12.21, 8.22], [9.21, 12.99, 8.15], [1.97, 14.55, 13.08], [6.37, 13.12, 13.66]]}}, "density": {"method": "The volume that VASP's r²SCAN+rVV10 gave after the learned potential's quench.", "known_error": "It was about 4% under the measured density in 32 chalcogenide glasses and films.", "g_per_cm3": 5.13}, "thermal_conductivity": {"method": "Calculated by the harmonic theory of Allen and Feldman, in r²SCAN+rVV10 without spin, by our plane-wave PAW DFT code. That relaxed the cell's atoms again at its volume, to 0.003 eV/Å, and found its force constants by perturbation theory, at 300 eV and Γ. They were interpolated to 4×4×4 wavevectors. The long-ranged forces of the Born charges are left out in this cell, where the filled and empty levels at that k-point, which may be a defect's, lie within 0.5 eV, and the levels there are smeared by 0.05 eV. A mode's diffusivity sums its couplings to the others by the heat flux, and we gave that sum's delta function a Gaussian's standard deviation of 0.28 meV, which is four spacings of the lower half of the modes. The modes have Bose–Einstein statistics, and the structure is frozen at every temperature. Anharmonicity, the long free paths of sound waves, any electrons' heat and a film's interfaces are left out.", "known_error": "It usually reads low, and it failed its check on changes. For about 35 chalcogenide glasses and films at room temperature, it gave a median of about 0.75 of the measured value, and 0.6 to 1.15 for eight in ten. Most bulk selenides read about 0.7, as did Ge₂Sb₂Te₅, the best-measured film, while one laboratory's films and two Te-rich glasses mostly read high. It followed the changes among bulk Ge–Ga–Se glasses, but among like tellurides it did worse than assuming none. Other temperatures are unchecked, and many such glasses soften or crystallise below 600 K.", "cautions": ["Some of these results are doubtful; see the notes after them."], "at_300_k_w_per_m_k": 0.134, "along_x_y_and_z_at_300_k_w_per_m_k": [0.136, 0.122, 0.142], "by_temperature_w_per_m_k": {"100 K": 0.126, "150 K": 0.131, "200 K": 0.132, "250 K": 0.133, "300 K": 0.134, "400 K": 0.134, "500 K": 0.134, "600 K": 0.134}, "notes_on_the_results": {"cautions": ["In this cell, some interpolated modes away from Γ are imaginary, and are left out."]}}, "notes_on_the_results": {"remarks": ["One melt gave no relaxation. The relaxation stalled."]}, "run_times": ["r²SCAN+rVV10 relaxation, perturbation theory and Allen–Feldman sums in our DFT code (101 atoms): 3,288 s on 16 vCPUs (AMD EPYC)."]}